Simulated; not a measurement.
{"formula": "MgTiIrIn", "space_group": "F-43m", "property": "spin–orbit splittings at the band edges", "method": {"name": "r²SCAN with spin–orbit coupling", "program": "dft", "known_error": "In our tests on 11 semiconductors with no atom heavier than tellurium, r²SCAN's split-off energies were typically 5% under the measured ones (in Carrier and Wei, arXiv:cond-mat/0403409), while its gaps are usually too narrow, and its spin splittings have had only one test against measurement (Sakano et al., arXiv:1205.3005)."}, "notes": ["The bands, and so the gap, were made self-consistent with spin–orbit coupling, with no atom moved.", "Coordinates of k are in the reciprocal axes of the conventional cell.", "The remaining notes are on the crystal's structure and ground state.", "In an intermetallic compound, boride, carbide or silicide of a transition metal, the gap in r²SCAN can be too wide as well as too narrow."], "values": {"r²SCAN_gap_without_the_coupling_eV": 0.99, "r²SCAN_gap_with_the_coupling_eV": 0.91, "valence_top_at": "L", "conduction_bottom_at": "near k = (1, 0.06, 0)", "valence_spin_splitting_meV": 0, "valence_spin_splitting_coefficient_α_eV_Å": "under 0.05", "conduction_spin_splitting_meV": 16, "conduction_spin_splitting_coefficient_α_eV_Å": 0.14}, "structure": {"cell": {"a": 6.423}, "sites": [["Mg", "4a", 0, 0, 0], ["Ti", "4c", 0.25, 0.25, 0.25], ["Ir", "4b", 0.5, 0.5, 0.5], ["In", "4d", 0.75, 0.75, 0.75]], "relaxed_in": "r²SCAN", "starting_structure": "a calculated one from the Open Quantum Materials Database"}, "ground_state": {"method": "r²SCAN", "program": "dft", "energy_above_hull_meV_per_atom": 65, "magnetic_order": "none"}, "notes_on_the_results": {"notes": ["Without the coupling, neither edge is a threefold level that lies clear of the other bands, so no split-off energy is given.", "Spins at the valence edge: the band's two branches lie within 1 meV of each other. Near L they have no splitting that is linear in k, or one with a coefficient under 0.05 eV Å. The fit gives about 0.040, which is too small to be resolved here.", "Spins at the conduction edge: the band's two branches lie 16 meV apart. The edge lies 0.054 Å⁻¹ from X, where time reversal makes them meet, and 3.1 meV lower than the band there. Near X they part by 2αk, with a linear coefficient α of 0.14 eV Å across [1 0 0] and next to nothing along it. The spins turn the opposite way to k as k goes round the point, in Dresselhaus's pattern. Their component along any one axis makes up at most 50% of their squared length, with each direction of k weighted by its splitting squared. The points that are equivalent to it, or nearly, have other axes, and over them all the share is 33%. Rashba's pattern makes up 0% of the spins' squared length, with the same weights."]}, "run_times": {"this_property": ["r²SCAN+SOC single point with band energies (4 atoms, 6×6×6 k-mesh, with a search for the band edges over many further k-points): 14 s on 4 vCPUs (AMD EPYC)."]}}